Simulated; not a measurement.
{"formula": "Na3LiZnRuO6", "space_group": "C2", "property": "relaxed structure and formation energy", "method": {"name": "r²SCAN", "program": "dft", "known_error": "On oxides and halides in our tests, it missed measured formation enthalpies by 0.07 eV per atom and volumes by 1% on average. Its competing phases and elements may have used any of our builds. Put on one zero, their energies agreed within 0.13 meV per atom in nine of ten, but about one magnetic run in fifty ended in another state."}, "notes": ["A learned potential took the relaxation's first steps, and DFT finished it. No distortion of lower symmetry was looked for, except any that an order of spins or orbitals brings, so the crystal may be unstable against one.", "The hull is built from a list of measured and predicted phases of these elements, in the same method. Most of those were relaxed by a learned potential and then loosely by DFT, which in a few left the potential's cell as it was.", "In our tests the cohesive energies of 22 transition metals missed by 0.4 eV per atom on average, and a compound carries its elements' errors in proportion.", "A label such as Na1 counts that element's sites, in the structure's order.", "Our list of phases has no other structure of this formula, so none was compared.", "Its gap is called direct or indirect in the zone of the magnetic cell, which is twice as large as the crystal's primitive cell and folds its bands.", "The calculation leaves out spin–orbit coupling, which is strong on Ru, and can change or remove the moments, and with them the order and any gap.", "r²SCAN can choose the wrong magnetic order, or give one to a crystal that really has none."], "caution": "Some of these results are doubtful; see the notes after them.", "values": {"formation_energy_eV_per_atom": -1.576, "energy_above_hull_meV_per_atom": 21, "cohesive_energy_eV_per_atom": 4.04, "band_gap_eV": 0.11, "gap_is_direct": false, "least_direct_gap_eV": 0.18, "density_g_per_cm3": 4.46, "volume_Å3_per_atom": 10.51, "magnetic_order": "antiferromagnetic", "kind_of_order_is_decided_in_this_method": true, "net_moment_μB_per_formula_unit": 0.0, "dimensions_of_bonding": 3, "is_polar": true, "nearest_neighbours_Å": {"Ru–O": 1.92, "Zn–O": 2.06, "Li–O": 2.14, "Na–O": 2.28}, "neighbours": {"Na1, Na2 and Na3": "6 O at 2.28 to 2.49 Å [NaO₆ octahedron, angles 73 to 105°]", "Li": "6 O (2 at 2.14, 2 at 2.15 and 2 at 2.16 Å) [LiO₆ octahedron, angles 78 to 98°]", "Zn": "6 O (2 at 2.06, 2 at 2.10 and 2 at 2.14 Å) [ZnO₆ octahedron, angles 77 to 96°]", "Ru": "6 O (2 at 1.92, 2 at 1.93 and 2 at 1.97 Å) [RuO₆ octahedron, angles 85 to 92°]", "O1, O2 and O3": "1 Ru at 1.92 to 1.97 Å, 1 Zn at 2.06 to 2.14 Å, 1 Li at 2.14 to 2.16 Å and 3 Na at 2.28 to 2.49 Å"}, "shortest_distances_of_other_pairs_Å": {"Na–Na": 2.9, "Li–Ru": 2.99, "Li–Zn": 3.02, "Zn–Ru": 3.02, "Na–Li": 3.11, "Na–Zn": 3.12, "Na–Ru": 3.15}, "lowest_mixture_of_other_formulas": [{"formula": "Na4RuO5", "space_group": "P-1", "share_of_atoms": 0.625, "formation_energy_eV_per_atom": -1.529, "structure_is_from": "OQMD"}, {"formula": "Li4RuO5", "space_group": "C2/c", "share_of_atoms": 0.208, "formation_energy_eV_per_atom": -1.766, "structure_is_from": "OQMD"}, {"formula": "ZnO", "space_group": "P6_3mc", "share_of_atoms": 0.167, "formation_energy_eV_per_atom": -1.636, "structure_is_from": "the Materials Project"}], "energy_above_that_mixture_meV_per_atom": 21}, "structure": {"cell": {"a": 5.275, "b": 9.106, "c": 5.548, "beta": 108.88}, "sites": [["Na", "2a", 0, 0, 0], ["Na", "2a", 0, 0.319, 0], ["Na", "2a", 0, 0.6682, 0], ["Li", "2b", 0, 0.1642, 0.5], ["Zn", "2b", 0, 0.8247, 0.5], ["Ru", "2b", 0, 0.4931, 0.5], ["O", "4c", 0.2164, 0.6525, 0.7064], ["O", "4c", 0.2262, 0.3438, 0.7102], ["O", "4c", 0.238, 0.4908, 0.3009]], "relaxed_in": "r²SCAN", "before_relaxation": {"source": "a calculated one from the Open Quantum Materials Database", "space_group": "C2", "cell": {"a": 5.289, "b": 9.155, "c": 5.529, "beta": 108.59}, "sites": [["Na", "2a", 0, 0, 0], ["Na", "2a", 0, 0.3194, 0], ["Na", "2a", 0, 0.6696, 0], ["Li", "2b", 0, 0.1629, 0.5], ["Zn", "2b", 0, 0.8297, 0.5], ["Ru", "2b", 0, 0.4959, 0.5], ["O", "4c", 0.2195, 0.6525, 0.7071], ["O", "4c", 0.2284, 0.3437, 0.7087], ["O", "4c", 0.2371, 0.4929, 0.2916]]}}, "notes_on_the_results": {"notes": ["Through its 6 O, each Na shares edges with 6 Na, 2 Li, 2 Zn and 2 Ru, and corners with 2 Li, 2 Zn and 2 Ru. Through its 6 O, Li shares edges with 6 Na, 3 Zn and 3 Ru, and corners with 6 Na. Through its 6 O, Zn shares edges with 6 Na, 3 Li and 3 Ru, and corners with 6 Na. Through its 6 O, Ru shares edges with 6 Na, 3 Li and 3 Zn, and corners with 6 Na.", "The formation energy is relative to bcc Na, bcc Li, hcp Zn, hcp Ru and O₂ molecules.", "Without a U, the gap in r²SCAN of a compound with moments on an open d shell can be several times too narrow."]}, "run_times": {"relaxation_and_ground_state": ["The learned potential PET-MAD, first guess at the structure, which DFT may not use (12 atoms): 13 s on 4 vCPUs (AMD EPYC).", "r²SCAN single point, 2 runs (12 atoms): 21 s (240 k-points, light settings) and 24 s (80 k-points, spin-polarised) on 4 vCPUs (Intel Xeon).", "r²SCAN single point, 14 runs (spin-polarised): from 12 s (12 atoms, 240 k-points, light settings) to 91 s (24 atoms, 384 k-points) on 16 vCPUs (Intel Xeon), summing to 7.7 min.", "r²SCAN relaxation, 3 runs (spin-polarised): from 40 s (12 atoms, 288 k-points, 6 steps) to 76 s (24 atoms, 144 k-points, 7 steps) on 16 vCPUs (Intel Xeon), summing to 2.8 min.", "r²SCAN single point with band energies, 3 runs (24 atoms, 384 k-points, spin-polarised): from 65 s (bands at 38 k-points) to 2.2 min (bands at 158 k-points) on 16 vCPUs (Intel Xeon), summing to 4.5 min.", "Together these used 4.1 vCPU-hours."]}}